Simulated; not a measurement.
{"formula": "Pm2NpN4", "space_group": "Pbam", "property": "magnetic ground state among collinear orders", "method": {"name": "r²SCAN", "program": "our DFT code", "known_error": "On compounds of Ce, Yb and the actinides in our tests, it told rightly whether a magnet has a net moment or is an antiferromagnet in 29 of 41, and gave moments to 30 of 43 that have no magnetic order."}, "notes": ["The moments are spins alone, and a site's is that within a sphere whose radius is about 0.4 of its atom's shortest bond.", "A label such as N2 counts that element's sites, in the structure's order.", "The values with spin–orbit coupling rest on a further run, with no atom moved and the spins started along c. All the others leave it out. That run, and the one without it on the same k-points, are VASP's in r²SCAN, since our DFT code can't add it with our PAW files that hold 4f electrons in the core. VASP's hold them there too. A small change in an actinide's spin doesn't show that the coupling matters little.", "Pm is calculated as trivalent, with its 4f electrons held in the core, so their moment and levels are left out. Its PAW file is pslibrary's, regenerated with an added f projector that was set by agreement with VASP.", "A partly filled 5f shell has several states in r²SCAN, and a calculation can end in one that is up to 0.1 eV per atom above the lowest, with another gap and another ranking of the magnetic orders.", "The moments on neptunium are the spins alone, without the orbital moment, which opposes the spin and is usually as large or larger. The real moments on neptunium, and their order, may be quite different, or they may vanish.", "r²SCAN puts the filled 5f levels of neptunium too high and the empty ones too low, so the real gap may be much wider than r²SCAN's.", "With spin–orbit coupling a gap in r²SCAN is usually too narrow, so it needn't be nearer the real one than the gap without.", "The ground state's values with spin–orbit coupling are our DFT code's without it, plus the changes that VASP finds in r²SCAN, since our DFT code can't add it with our PAW files that hold 4f electrons in the core."], "caution": "Some of these results are doubtful; see the notes after them.", "values": {"magnetic_order_without_4f_moments": "antiferromagnetic", "kind_of_order_is_decided_in_this_method": true, "net_moment_without_4f_moments_μB_per_formula_unit": 0.0, "site_moments_without_4f_moments_μB": {"Np": [1.02, -1.02], "N2": [0.05, -0.05]}, "with_spin_orbit": {"sizes_of_spin_moments_without_4f_moments_μB": {"Np": 0.96}}, "without_it_on_the_same_k_points": {"sizes_of_spin_moments_without_4f_moments_μB": {"Np": 1.04}}, "list_of_orders": [{"order": "the ground state's order (spins opposed in all of the Np–Np pairs at 3.58 Å, none at 5.75 Å and none at 5.97 Å)", "energy_meV_per_magnetic_atom": -9.1}, {"order": "spins opposed in all of the Np–Np pairs at 3.58 Å, half at 5.75 Å and all at 5.97 Å", "energy_meV_per_magnetic_atom": -7.5}, {"order": "spins opposed in all of the Np–Np pairs at 3.58 Å, half at 5.75 Å and none at 5.97 Å", "energy_meV_per_magnetic_atom": -6.3}, {"order": "spins opposed in all of the Np–Np pairs at 3.58 Å, all at 5.75 Å and none at 5.97 Å", "energy_meV_per_magnetic_atom": -3.6}, {"order": "parallel spins", "energy_meV_per_magnetic_atom": 0}]}, "structure": {"cell": {"a": 5.973, "b": 9.836, "c": 3.579}, "sites": [["Pm", "4g", 0.0694, 0.322, 0], ["Np", "2b", 0, 0, 0.5], ["N", "4g", 0.224, 0.0479, 0], ["N", "4h", 0.1346, 0.8123, 0.5]], "relaxed_in": "r²SCAN", "starting_structure": "a calculated one from the Alexandria database"}, "ground_state": {"method": "r²SCAN", "program": "our DFT code", "energy_above_hull_meV_per_atom": 0}, "notes_on_the_results": {"notes": ["By their coarse meshes of k-points, the list's energies can be several meV off.", "Spins are opposed in all of the Np–Np pairs at 3.58 Å. The spins form alternating (001) layers, 3.6 Å apart.", "This is the lowest state found from nine collinear starts. The list's distances and energies, per Np, are from rougher runs with fewer k-points, on the structure relaxed from parallel spins. With the full k-points, and relaxed only where that promised a gain, this state lies 9.1 meV per Np below parallel spins. Relaxing this order promised next to no gain, so its structure is the one to which the parallel start relaxed. The list leaves out further states, from −0.7 up.", "The ground state's band edges weren't searched for again with spin–orbit coupling, so its gap with that may be too wide."]}}